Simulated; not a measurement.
{"formula": "Sr3BiMnO6", "space_group": "P2_1/c", "property": "refractive index and optical absorption", "method": {"name": "r²SCAN+U by independent particles, moved to HSE06's gap, without excitons, local fields, phonons or spin–orbit coupling", "program": "dft", "known_error": "We have no test on magnets, and in our tests on 54 other crystals with direct gaps over 1.2 eV, it missed the refractive index measured below the gap by 3% on average."}, "notes": ["In a magnet one shift for all transitions is crude, and those within an ion's own shell, which colour many such crystals, are missing. If p, d or f levels of Bi form a band edge, spin–orbit coupling mixes them, which can brighten a weak or forbidden transition, though not one that parity forbids, and can shrink the spread between polarisations.", "The onsets share the error of HSE06's gap. In our tests on 44 magnetic insulators of 3d metals, HSE06 missed the measured gap, mostly an edge of absorption, by 0.7 eV on average, and was usually too wide.", "The remaining notes are on the crystal's structure and ground state.", "In our tests on oxides, the gap in r²SCAN with a U missed measured ones by 0.5 eV on average, and was about as often too wide as too narrow.", "r²SCAN+U can choose the wrong magnetic order, or give one to a crystal that really has none."], "values": {"refractive_index_at_long_wavelengths": 2.02, "electronic_permittivity": 4.07, "refractive_index_at_589_nm": 2.08, "refractive_index_at_589_nm_by_polarisation": {"along b": 2.03, "at 13° from c": 2.09, "at 32° from a": 2.11}, "birefringence_at_long_wavelengths": 0.061, "birefringence_at_589_nm": 0.073, "abbe_number": 24, "onset_of_direct_absorption_at_1_per_μm_eV": 3.35, "onset_above_band_gap_eV": 0.47, "onset_of_direct_absorption_at_10_per_μm_eV": 4.89, "direct_absorption_at_589_nm_per_μm": 0, "efficiency_of_an_ideal_solar_cell_0.5_μm_thick_by_direct_absorption_percent": 1.8}, "structure": {"cell": {"a": 5.282, "b": 24.058, "c": 7.469, "beta": 134.74}, "sites": [["Sr", "4e", 0.2527, 0.0569, 0.2615], ["Sr", "4e", 0.2357, 0.6715, 0.2286], ["Sr", "4e", 0.2386, 0.6723, 0.7301], ["Bi", "4e", 0.2555, 0.0589, 0.7454], ["Mn", "4e", 0.2631, 0.2447, 0.2694], ["O", "4e", 0.1586, 0.5621, 0.1502], ["O", "4e", 0.2752, 0.1455, 0.7789], ["O", "4e", 0.2592, 0.1542, 0.2638], ["O", "4e", 0.2632, 0.2493, 0.5196], ["O", "4e", 0.2365, 0.7507, 0.4802], ["O", "4e", 0.3288, 0.5525, 0.7417]], "relaxed_in": "r²SCAN+U (U = 1.7 eV on Mn)", "starting_structure": "a calculated one from the Materials Project"}, "ground_state": {"method": "r²SCAN+U", "program": "dft", "energy_above_hull_meV_per_atom": 0, "magnetic_order": "antiferromagnetic"}, "notes_on_the_results": {"notes": ["Every transition is moved up by 1.47 eV, which makes the least direct gap 3.09 eV, as in HSE06. The band gap in HSE06 is 2.88 eV, and without phonons nothing is absorbed between the two.", "The transition across r²SCAN+U's least direct gap, at Γ, is forbidden or nearly so: its Kane energy 2|p|²/m is under 0.01 eV. The first transition at that point whose mean Kane energy is 1 eV or more lies 0.89 eV higher.", "Some polarisation reaches 1 per μm at 3.21 eV, and at 3.91 eV all of them do, a spread of 0.70 eV. The first polarisation lies at 59° from a and the last along b, 90° apart.", "Up to 10 eV, the mean ε₂, smoothed by 0.1 eV, has a peak of 5.1 at 6.5 eV.", "Sunlight (AM1.5G) offers 2.6 mA/cm² above the band gap of 2.88 eV, of which a film 500 nm thick on a mirror, with no reflection at its front, absorbs 0.8 by direct transitions. With only the radiative loss of a perfect absorber with that gap, a film's efficiency would be 1.8%."]}, "run_times": {"this_property": ["HSE06 single point with band energies (44 atoms, 15 k-points, bands at 7 k-points, spin-polarised): 1.8 min on 32 vCPUs (AMD EPYC).", "r²SCAN+U single point with independent-particle optics (44 atoms, 60 k-points, 30-point k-mesh for the optics, 412 bands, k·p interpolation between the k-points, spin-polarised): 7.0 min on 16 vCPUs (AMD EPYC).", "r²SCAN+U single point with independent-particle optics (44 atoms, 60 k-points, 1 k-point for the optics, 144 empty bands, spin-polarised): 6.3 min on 16 vCPUs (AMD EPYC).", "Together these used 4.5 vCPU-hours."]}}